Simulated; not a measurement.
{"formula": "GaPTeSe3", "space_group": "P1", "property": "dielectric response", "method": {"name": "r²SCAN perturbation theory for the field, and r²SCAN+rVV10 finite displacements for the vibrations, at 0 K", "program": "dft", "known_error": "In our tests against measurements, in r²SCAN, electronic permittivities of main-group and closed-shell compounds were typically 4% too high (65 crystals), and static ones under 20 were 4% off (85, mostly measured at room temperature)."}, "notes": ["In our tests on crystals that have gaps under 1.5 eV and no Pb or Bi, the electronic permittivity was up to 40% off.", "The indices and the reflectance, at normal incidence, hold well below the gap and above the vibrations, and the polarisability is by Clausius and Mossotti's relation. A single permittivity is a mean over directions, and the single index and the reflectance follow from the mean electronic permittivity. The principal indices are listed lowest first, and the birefringence is their spread.", "Tensors have x along a and y in the plane of a and b, and a Born tensor is that of the atom at its site's listed position, with a row for each direction of the field. An element's sites are numbered in the structure's order.", "The listed frequencies are harmonic, at Γ and transverse, with each degenerate set given once. Stability away from Γ wasn't calculated.", "The static permittivity is for a cell that keeps its shape, so it leaves out any part from a piezoelectric strain.", "The values leave out spin–orbit coupling.", "The remaining notes are on the crystal's structure and ground state.", "Without spin–orbit coupling, a narrow gap in r²SCAN+rVV10 of a compound of Sb, Te, Hg or Tl can be too wide as well as too narrow."], "structure": {"cell": {"a": 5.804, "b": 5.954, "c": 6.246, "alpha": 116.29, "beta": 117.35, "gamma": 90.65}, "sites": [["Ga", "1a", 0, 0, 0], ["P", "1a", 0.262, 0.7711, 0.5082], ["Te", "1a", 0.8555, 0.41, 0.2354], ["Se", "1a", 0.1556, 0.1139, 0.75], ["Se", "1a", 0.3775, 0.8747, 0.2634], ["Se", "1a", 0.5966, 0.6492, 0.7539]], "relaxed_in": "r²SCAN+rVV10", "starting_structure": "a calculated one from the Open Quantum Materials Database"}, "values": {"static_permittivity": 10.5, "electronic_permittivity": 7.59, "ionic_permittivity": 2.89, "refractive_index": 2.75, "principal_refractive_indices": [2.691, 2.722, 2.849], "birefringence": 0.158, "reflectance_below_the_gap": 0.218, "electronic_polarisability_Å3_per_formula_unit": 27.2, "static_permittivity_tensor": [[10.4, 0.2, 0.7], [0.2, 10.1, 0.2], [0.7, 0.2, 10.9]], "electronic_permittivity_tensor": [[7.52, 0.01, 0.4], [0.01, 7.4, -0.07], [0.4, -0.07, 7.84]], "born_charges_e": [{"site": "Ga", "mean": 2.68, "tensor": [[2.72, 0.91, -0.15], [-1.04, 2.75, -0.03], [0.15, 0.06, 2.57]]}, {"site": "P", "mean": 2.38, "tensor": [[2.21, -0.96, 0.06], [0.86, 2.36, 0], [-0.16, 0.26, 2.58]]}, {"site": "Te", "mean": -0.69, "tensor": [[-0.05, 0.16, 0.29], [0.38, -1.34, 0.03], [0.48, -0.16, -0.69]]}, {"site": "Se1", "mean": -1.58, "tensor": [[-1.85, 0.06, 0.29], [-0.17, -1.17, -0.27], [0.34, -0.23, -1.72]]}, {"site": "Se2", "mean": -1.52, "tensor": [[-1.12, 0.01, -0.07], [0, -1.95, 0.71], [-0.2, 0.67, -1.48]]}, {"site": "Se3", "mean": -1.28, "tensor": [[-1.91, -0.17, -0.43], [-0.04, -0.65, -0.44], [-0.61, -0.59, -1.27]]}], "infrared_active_frequencies_cm-1": [51, 62, 86, 107, 113, 120, 150, 161, 200, 208, 238, 241, 372, 402, 409], "permittivity_that_each_adds": [0.41, 0.46, 0.03, 0.39, 0.16, 0.03, 0.03, 0.02, 0.1, 0.21, 0.33, 0.33, 0.16, 0.13, 0.13], "other_optical_frequencies_cm-1": [], "highest_polar_longitudinal_frequency_cm-1": 420}, "ground_state": {"method": "r²SCAN+rVV10", "program": "dft", "energy_above_hull_meV_per_atom": 59, "magnetic_order": "none"}, "notes_on_the_results": {"notes": ["Of the 2.89 that the ions add to the mean permittivity, 0.46 comes from the vibration at 62 cm⁻¹ (kinetic energy 79% Se and 15% Te), 0.41 from that at 51 cm⁻¹ (52% Se and 40% Te) and 0.39 from that at 107 cm⁻¹ (60% Se and 32% Ga). The polar vibrations' mean frequency, weighted by what each adds and taken over inverse squares, is 90 cm⁻¹.", "The lowest optical vibration's kinetic energy is 52% Se and 40% Te, and the highest one's 81% P and 18% Se."]}, "run_times": {"this_property": ["r²SCAN+rVV10 finite-difference Γ-point phonons with their ground state (6 atoms, 120 k-points): 3.5 min on 16 vCPUs (Intel Xeon).", "r²SCAN DFPT permittivity and Born charges with their ground state (6 atoms, 120 k-points, further k-points of its own for the field's response): 54 s on 16 vCPUs (Intel Xeon).", "Together these used 70 vCPU-minutes."]}}